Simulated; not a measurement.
{"formula": "Sr4RhAg3", "space_group": "Pmm2", "property": "plasma frequency and Fermi velocity", "method": {"name": "r²SCAN", "program": "The DFT code and BoltzTraP2 26.3.1", "known_error": "In our tests on 28 metals, its plasma frequencies missed the measured ones by 13% in the median and were mostly too high, most of all in the magnets Fe and FeSn, at 1.7 and 2.6 times the measured."}, "notes": ["BoltzTraP2 interpolated the bands from 392 irreducible k-points. The sums over the Fermi surface are at 300 K, without spin–orbit coupling. The plasma frequency is Drude's, unscreened. All electrons are taken to have one mean free path λ, which isn't calculated. Correlations that make electrons heavier are left out."], "values": {"plasma_frequency_eV": 3.24, "rms_fermi_velocity_1e5_m_per_s": 4.69, "resistivity_times_mean_free_path_1e-16_ohm_m2": 24.3, "lowest_plasma_frequency_eV": 2.48, "highest_plasma_frequency_eV": 4.01, "resistivity_times_mean_free_path_along_best_axis_1e-16_ohm_m2": 16.8, "resistivity_times_mean_free_path_along_worst_axis_1e-16_ohm_m2": 39.2}, "structure": {"cell": {"a": 4.416, "b": 4.668, "c": 11.604}, "sites": [["Sr", "1a", 0, 0, 0], ["Sr", "1b", 0, 0.5, 0.3043], ["Sr", "1c", 0.5, 0, 0.5385], ["Sr", "1d", 0.5, 0.5, 0.7969], ["Rh", "1a", 0, 0, 0.7284], ["Ag", "1b", 0, 0.5, 0.597], ["Ag", "1c", 0.5, 0, 0.2256], ["Ag", "1d", 0.5, 0.5, 0.09]], "relaxed_in": "r²SCAN", "starting_structure": "a calculated one from the Alexandria database"}, "ground_state": {"method": "r²SCAN", "program": "dft", "energy_above_hull_meV_per_atom": 21, "magnetic_order": "none"}, "notes_on_the_results": {"notes": ["The plasma frequency is 4.01 eV along b, 3.03 along a and 2.48 along c, with a root mean square of 3.24. On their own k-mesh, these sums have 0.54 states per eV and atom at the Fermi level.", "The resistivity times λ is 16.8 × 10⁻¹⁶ Ω m² along b, 26.1 along a and 39.2 along c, with a harmonic mean of 24.3."]}, "run_times": {"this_property": ["r²SCAN single point with band energies (8 atoms, 196 k-points, bands at 72 k-points): 35 s on 4 vCPUs (AMD EPYC).", "r²SCAN single point with band energies, 4 runs (8 atoms, 196 k-points): from 15 s (bands at 158 k-points) to 26 s (bands at 320 k-points) on 16 vCPUs (AMD EPYC), summing to 82 s.", "BoltzTraP2, band interpolation and Boltzmann transport, 3 runs (8 atoms, 4 bands): from 3 s (72 irreducible k-points) to 4 s (392 irreducible k-points) on 4 vCPUs (AMD EPYC), summing to 10 s.", "Together these used 25 vCPU-minutes."]}}